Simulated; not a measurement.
{"formula": "PdTi6S12", "space_group": "C2/m", "property": "band gap", "method": {"name": "HSE06, without phonons or spin–orbit coupling", "program": "dft", "known_error": "In our tests HSE06 closed several narrow gaps, of up to 0.3 eV, and an optical one of 0.75 eV. A zero can also be false where the real crystal has a lower symmetry."}, "notes": ["The calculation keeps the crystal's symmetry, so it could miss a gap that needs orbitals or charges to order, or atoms to pair."], "structure": {"cell": {"a": 13.148, "b": 10.256, "c": 5.943, "beta": 116.14}, "sites": [["Pd", "2a", 0, 0, 0], ["Ti", "4i", 0.258, 0, 0.2578], ["Ti", "8j", 0.2495, 0.1661, 0.7467], ["S", "4i", 0.1309, 0, 0.4665], ["S", "4i", 0.3703, 0, 0.0315], ["S", "8j", 0.1291, 0.3324, 0.4643], ["S", "8j", 0.1317, 0.167, 0.9666]], "relaxed_in": "r²SCAN", "starting_structure": "a guess, made by putting other elements into another crystal's structure, and relaxing or resizing it with learned potentials"}, "values": {"band_gap_eV": 0.0}, "ground_state": {"method": "r²SCAN", "program": "dft", "energy_above_hull_meV_per_atom": 2, "band_gap_eV": 0.0, "magnetic_order": "none"}, "run_times": {"this_property": ["HSE06 single point with band energies (19 atoms, 45 k-points, bands at 7 k-points): 49 s on 16 vCPUs (AMD EPYC).", "HSE06 single point (19 atoms, 45 k-points): 32 s on 16 vCPUs (AMD EPYC).", "Together these used 22 vCPU-minutes."]}}